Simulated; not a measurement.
{"formula": "Ru3Al2Si3", "space_group": "P-1", "property": "point defect", "of": {"defect": "interstitial H"}, "method": {"name": "r²SCAN supercell at one k-point, searched from several starting structures in PBEsol, corrected for its size, and set against HSE06's band edges", "program": "VASP 6.6.1, with our DFT code for the band edges and the permittivity, and pydefect 0.10.1 for the correction", "known_error": "Hydrogen's levels were 0.07 eV from measured ones on average in eight semiconductors; formation energies were 0.5 eV off for Schottky and Frenkel pairs, nearly all in halides, and a like calculation of neutral oxygen vacancies was 0.8 eV off."}, "notes": ["This method can miss carriers that trap themselves on low-spin Co in its oxides, so it may miss one on Ru here, and a shallow level may in truth be deep.", "H₂ is taken as no richer than at 1000 K and 1 bar, and all else is at 0 K.", "Only its likeliest places were calculated, so a lower one may have been missed. Only the nearest neighbours are listed, so longer bonds may be left out.", "The remaining notes are on the crystal's structure and ground state.", "In an intermetallic compound, boride, carbide or silicide of a transition metal, the gap in r²SCAN can be too wide as well as too narrow."], "caution": "Some of these results are doubtful; see the notes after them.", "structure": {"cell": {"a": 4.756, "b": 6.635, "c": 7.817, "alpha": 102.7, "beta": 106.35, "gamma": 100.59}, "sites": [["Ru", "2i", 0.0399, 0.2886, 0.4217], ["Ru", "2i", 0.1372, 0.32, 0.0571], ["Ru", "2i", 0.3683, 0.0269, 0.2343], ["Al", "2i", 0.048, 0.643, 0.2681], ["Al", "2i", 0.4219, 0.6749, 0.0592], ["Si", "2i", 0.1891, 0.9771, 0.8884], ["Si", "2i", 0.2657, 0.0253, 0.5227], ["Si", "2i", 0.4589, 0.5848, 0.6484]], "relaxed_in": "r²SCAN", "starting_structure": "a guess, made by putting other elements into another crystal's structure, and relaxing or resizing it with learned potentials"}, "values": {"host_band_gap_eV": 0.6, "stable_charges": [1, 0], "transition_levels": [{"charges": "+1/0", "above_valence_band_eV": 0.6, "below_conduction_band_eV": 0.0, "kind": "shallow donor"}], "formation_energy_with_fermi_level_at_valence_band_top_eV": {"+1": 1.4, "0": 1.99, "-1": 2.63}, "formation_energy_with_fermi_level_in_mid_gap_eV": 1.7, "growth_for_these_energies": {"favours_the_defect": "most", "chemical_potentials_from_elements_at_0_K_eV": {"H": -0.71}, "in_equilibrium_with": ["H₂ gas at 1000 K and 1 bar"]}}, "ground_state": {"method": "r²SCAN", "program": "our DFT code", "energy_above_hull_meV_per_atom": 0, "magnetic_order": "none"}, "notes_on_the_results": {"notes": ["Charges from +1 to −1 were calculated, in a supercell of 80 atoms whose images lie 10.5 Å apart. There, at one mean-value k-point, away from Γ, VASP relaxed twelve defect structures with PBEsol, and then, with r²SCAN, the best at each charge that the defect held. A relaxation stops, often at its first step in the second functional, once it is predicted to gain under 4 meV more in the first or 8 meV in the second, and that gain is counted. One that runs out of steps may have up to 50 meV left. The size correction (after Kumagai and Oba) uses a static permittivity of 35 to 43 by axis, from our DFT code's perturbation theory with r²SCAN. That functional gives this crystal a direct gap of only 0.19 eV, so the permittivity is a rough one, from a coarse k-mesh that avoids the points of high symmetry.", "Aligned by the mean electrostatic potential, HSE06's valence-band top lies 0.27 eV below r²SCAN's, and its conduction-band bottom 0.13 eV above r²SCAN's, whose gap is 0.21 eV with the supercell's settings. Unless it is said below, a deep level stays put while those edges move, so its depth changes by that edge's shift.", "The level (+1/0) is shallow: no deeper state of its electron was found by a search that began in PBEsol, and a hydrogen-like model with a calculated band mass of 0.42 free-electron masses binds it by under 0.01 eV. No negative state was found to be stable in the gap (though the crossing (+1/−1) lies only 0.01 eV inside the conduction band).", "At a charge of +1, it has 2 Ru at 1.74 to 1.85 Å, 1 Al at 2.00 Å and 1 Si at 2.11 Å.", "At a charge of −1 it or the atoms near it can rearrange, but the best such structure that was found misses being stable by 0.03 eV where it comes nearest: it has 1 Al at 1.63 Å and 1 Si at 1.73 Å."]}, "run_times": {"this_property": ["Our DFT code, r²SCAN single point (16 atoms, 45 k-points): 10 s on 4 vCPUs (AMD EPYC).", "Our DFT code, HSE06 single point with band energies, 2 runs (16 atoms, 72 k-points): 4.1 min (bands at 5 k-points) and 4.9 min (bands at 7 k-points) on 16 vCPUs (AMD EPYC).", "Our DFT code, r²SCAN single point with band energies (16 atoms, 96 k-points, bands at 4 k-points): 7 s on 16 vCPUs (AMD EPYC).", "Our DFT code, r²SCAN DFPT permittivity and Born charges with their ground state (16 atoms, 45 k-points): 2.4 min on 16 vCPUs (AMD EPYC).", "Our DFT code, r²SCAN DFPT Γ-point phonons with their ground state (16 atoms, 45 k-points): 44 s on 16 vCPUs (AMD EPYC).", "pydefect, finite-size charge corrections, 12 runs: 2 to 3 s each on 4 vCPUs (AMD EPYC), summing to 33 s.", "Its runs, timed or not, include those on the perfect crystal, and any on an element, but not those behind its hull of competing phases."]}}